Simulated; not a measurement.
{"formula": "BiGaV2O8", "space_group": "P-3m1", "property": "band gap", "method": {"name": "HSE06, without phonons or spin–orbit coupling, but for the values that name the coupling", "program": "dft", "known_error": "In our tests on 25 oxides of early transition metals to which it gave 2 to 4 eV, HSE06 missed the measured gap, mostly an edge of absorption, by 0.4 eV on average, and was usually too wide."}, "notes": ["The change that spin–orbit coupling makes to the gap is from HSE06 made self-consistent with it."], "values": {"band_gap_eV": 3.97, "gap_type": "indirect", "valence_top_at": "H", "conduction_bottom_at": "A", "least_direct_gap_eV": 4.14, "least_direct_gap_at": "A", "band_gap_with_spin_orbit_eV": 3.32, "least_direct_gap_with_spin_orbit_eV": 3.48}, "structure": {"cell": {"a": 5.525, "c": 6.265}, "sites": [["Bi", "1a", 0, 0, 0], ["Ga", "1b", 0, 0, 0.5], ["V", "2d", "1/3", "2/3", 0.2249], ["O", "2d", "1/3", "2/3", 0.9656], ["O", "6i", 0.1581, 0.8419, 0.3005]], "relaxed_in": "r²SCAN", "starting_structure": "a calculated one from the Alexandria database"}, "ground_state": {"method": "r²SCAN", "program": "dft", "energy_above_hull_meV_per_atom": 78, "band_gap_eV": 3.03, "band_gap_with_spin_orbit_eV": 2.48, "magnetic_order": "none"}, "run_times": {"this_property": ["HSE06 single point with band energies, 2 runs (12 atoms): 12 s (3×3×3 k-mesh, bands at 2 k-points) and 13 s (36 k-points, bands at 3 k-points) on 16 vCPUs (AMD EPYC).", "HSE06+SOC single point with band energies (12 atoms, 3×3×3 k-mesh, bands at 2 k-points): 77 s on 16 vCPUs (AMD EPYC).", "Together these used 27 vCPU-minutes."]}}